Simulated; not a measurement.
{"formula": "ScRuAl2", "space_group": "P2_1/m", "property": "optical response and colour of a metal", "method": {"name": "r²SCAN", "program": "dft", "known_error": "In our tests on 21 metals, its reflectance near 633 nm missed the measured one by 4 percentage points in the median, but by 19 to 28 in copper, TiN and AuAl₂, and in an earlier test by 38 in VN."}, "notes": ["The spectrum is that of independent particles, without local fields or spin–orbit coupling. The free electrons' damping isn't calculated, but taken as 0.1 eV. The transitions between bands are smeared by 0.1 eV, and their lifetimes, which would smooth peaks and dips, are left out.", "A reflectance is a flat surface's at normal incidence, and the colour is that of its mirror reflection in daylight. They and ε are means over polarisations. The film is free-standing and has that mean ε, and the sunlight is AM1.5G. The sphere is far smaller than the wavelength, and a value for a range is a mean over photon energy.", "The lowest plasmon is taken as the first energy at which ε₁ rises through zero with an ε₂ under 2, or under 5 if that zero is sharp. The strongest peak of energy loss can lie far higher. Over 8 eV ε₁ often grazes zero, so the plasmon can be many eV wide, and another zero could have counted. Its energy hasn't been tested against measurement."], "values": {"unscreened_plasma_energy_of_free_electrons_eV": 3.51, "least_unscreened_plasma_energy_over_polarisations_eV": 3.18, "polarisation_of_plasmon_and_onset": "in the direction in which the crystal conducts best", "lowest_plasmon_eV": 17.14, "interband_onset_eV": null, "reflectance_percent": {"450 nm": 51, "550 nm": 51, "633 nm": 54, "650 nm": 55}, "permittivity_at_633_nm": {"ε1": 0.24, "ε2": 20}, "interband_ε2": {"0.5 eV": 38, "0.75 eV": 35, "1 eV": 33, "1.25 eV": 28, "1.5 eV": 25, "2 eV": 19, "3 eV": 16, "5 eV": 7.7}, "colour_CIELAB": {"L*": 77, "a*": 2, "b*": 1, "C*": 2}, "sunlight_absorbed_by_an_opaque_piece_percent": 45, "daylight_through_a_10_nm_film_percent": 24, "width_of_hyperbolic_range_eV": 0.0, "absorption_of_a_small_sphere_in_water_um2_per_um3": {"400 to 700 nm": 14, "700 to 1350 nm": 4.7}, "mean_interband_ε2_from_800_to_2500_nm": 32}, "structure": {"cell": {"a": 4.385, "b": 6.215, "c": 5.157, "beta": 107.89}, "sites": [["Sc", "2e", 0.0522, 0.25, 0.1428], ["Ru", "2e", 0.868, 0.25, 0.6021], ["Al", "4f", 0.406, 0.0461, 0.7211]], "relaxed_in": "r²SCAN", "starting_structure": "a calculated one from the Alexandria database"}, "ground_state": {"method": "r²SCAN", "program": "dft", "energy_above_hull_meV_per_atom": 95, "magnetic_order": "none"}, "notes_on_the_results": {"notes": ["The free electrons' plasma energy is 3.51 eV (4.0 at 18° from a, 3.3 at 36° from c and 3.2 along b). The plasmon is given for light polarised in the direction in which the crystal conducts best. That polarisation's ε₁ first rises through zero at 0.77 eV, but with an ε₂ of 40 that is too damped to count as a plasmon. The lowest zero that is sharp, or has little loss, is the plasmon at 17.14 eV.", "Up to 8 eV, the mean ε₂ of the transitions between bands has a local peak of 41 at 0.6 eV. For light polarised in the direction in which the crystal conducts best, the ε₂ of the transitions between bands is already over 1 at 0.3 eV, the lowest energy that is looked at, so no onset is given. A clear window, in which it stays under 1 just above the plasmon, is looked for only where the plasmon lies under 5 eV.", "At 633 nm, by axis, ε is −3.8 + 20i at 28° from a, −1.7 + 22i along b and 6.3 + 19i at 46° from c. Depending on the polarisation, the reflectance runs from 49 to 57%, a contrast of 8 points.", "The absorption of a small sphere of it in water has no strong, clear peak between 0.5 and 5 eV, but rises to 65 μm² per μm³ by 5 eV. The sphere's plasmon needs ε₁ near −3.5 and a small ε₂.", "From 1.60 eV to 3.32 eV, ε₁ is negative for one polarisation and positive for another, and that is the widest of several such stretches. But to count as hyperbolic it has to be larger in size than ε₂ in both, and no such range is 0.05 eV wide. Within that stretch it comes nearest at 2.82 eV, where ε is −4.7 + 17i at 24° from c and 5.1 + 18i at 42° from a."]}, "run_times": {"this_property": ["r²SCAN single point with independent-particle optics (8 atoms, 432 k-points, 216-point k-mesh for the optics, 95 bands, k·p interpolation between the k-points): 42 s on 4 vCPUs (AMD EPYC)."]}}